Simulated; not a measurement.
{"formula": "AgCuIn2Te4", "space_group": "I-42m", "property": "band gap", "method": {"name": "HSE06, without phonons or spin–orbit coupling, but for the values that name the coupling", "program": "dft", "known_error": "In our tests on 80 compounds of Cu or Ag, HSE06 missed the measured gap by 0.35 eV on average, and was usually too narrow."}, "notes": ["The change that spin–orbit coupling makes to the gap is from HSE06 made self-consistent with it.", "The remaining notes are on the crystal's structure and ground state.", "The ground state's two gaps alone don't show whether spin–orbit coupling has inverted the bands."], "values": {"band_gap_eV": 0.72, "gap_type": "direct", "valence_top_at": "Γ", "conduction_bottom_at": "Γ", "least_direct_gap_eV": 0.72, "band_gap_with_spin_orbit_eV": 0.48, "least_direct_gap_with_spin_orbit_eV": 0.48}, "structure": {"cell": {"a": 6.332, "c": 12.583}, "sites": [["Ag", "2a", 0, 0, 0], ["Cu", "2b", 0, 0, 0.5], ["In", "4d", 0, 0.5, 0.25], ["Te", "8i", 0.2365, 0.2365, 0.3855]], "relaxed_in": "r²SCAN+rVV10", "starting_structure": "a calculated one from the Alexandria database"}, "ground_state": {"method": "r²SCAN+rVV10", "program": "dft", "energy_above_hull_meV_per_atom": 4, "band_gap_eV": 0.24, "band_gap_with_spin_orbit_eV": 0.06, "magnetic_order": "none"}, "run_times": {"this_property": ["HSE06 single point with band energies, 3 runs (8 atoms): from 29 s (32 k-points, bands at 3 k-points) to 43 s (75 k-points, bands at 3 k-points) on 16 vCPUs (AMD EPYC), summing to 1.7 min.", "HSE06 single point, 2 runs (8 atoms): 27 s (32 k-points) and 43 s (75 k-points) on 16 vCPUs (AMD EPYC).", "HSE06 single point (8 atoms, 32 k-points): 14 s on 16 vCPUs (AMD EPYC).", "HSE06+SOC single point (8 atoms, 75 k-points): 2.3 min on 16 vCPUs (AMD EPYC).", "HSE06+SOC single point with band energies (8 atoms, 75 k-points, bands at 3 k-points): 3.5 min on 32 vCPUs (AMD EPYC).", "Together these used 3.3 vCPU-hours."]}}